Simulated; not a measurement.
{"formula": "Y5Ir2In", "space_group": "I4/mcm", "property": "magnetic moments under pressure", "method": {"name": "r²SCAN, from cells of slightly less and more volume with the shape and atoms relaxed, at 0 K", "program": "dft", "known_error": "In our tests of r²SCAN on three strongly magnetic metals, the net moment's fall with pressure was within 12% of the measured one in two of them, but three times too small in YFe₂, and in 29 crystals whose d ln m/d ln V was 1 or more, another meta-GGA found no magnetic order in half, and typically differed by a factor of two in the rest."}, "notes": ["The values leave out spin–orbit coupling."], "caution": "Some of these results are doubtful; see the notes after them.", "structure": {"cell": {"a": 7.781, "c": 13.573}, "sites": [["Y", "4c", 0, 0, 0], ["Y", "16l", 0.1586, 0.6586, 0.1332], ["Ir", "8h", 0.3589, 0.8589, 0], ["In", "4a", 0, 0, 0.25]], "relaxed_in": "r²SCAN", "starting_structure": "a calculated one from the Alexandria database"}, "values": {"log_moment_slope_with_log_volume": null, "hydrostatic_bulk_modulus_GPa": 63.9}, "ground_state": {"method": "r²SCAN", "program": "dft", "energy_above_hull_meV_per_atom": 9, "magnetic_order": "ferromagnetic", "kind_of_order_is_decided_in_this_method": false}, "notes_on_the_results": {"notes": ["With 2% less and more volume (steps of 0.02 in ln V), and the shape and atoms relaxed, in the same magnetic order, the pressure changes by +1.34 and −1.21 GPa, which is a bulk modulus of 63.9 GPa. Each 1% of volume changes a by 0.24% and c by 0.51%.", "The integral of the spin density's size, which is 0.09 μB per atom, changes by +1.98% when squeezed and by −4.62% when stretched. Those make no single slope, as where the spin state changes. The squeezed side alone gives a d ln m/d ln V of −0.99 and the stretched side −2.31, and neither counts as a result.", "The remaining notes are on the crystal's structure and ground state.", "The magnetic order is undecided, since the lowest states are too close to rank with confidence. DFT often gives a metal weak moments that the real one lacks, so this one's may not be real."]}, "run_times": {"this_property": ["r²SCAN relaxation in a fixed cell, 5 runs (16 atoms, 245 k-points, spin-polarised): from 34 s (2 steps) to 65 s (4 steps) on 16 vCPUs (AMD EPYC), summing to 4.0 min."]}}